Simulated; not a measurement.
{"formula": "GdRuRhGe2", "space_group": "I-4m2", "property": "magnetic ground state among collinear orders", "method": {"name": "r²SCAN", "program": "dft", "known_error": "On compounds whose moments are Gd's in our tests, it told rightly whether a magnet has a net moment or is an antiferromagnet in 74 of 88, and gave a net moment to 14 of the 68 antiferromagnets. Its competing phases and elements may have used any of our builds. Put on one zero, their energies agreed within 0.13 meV per atom in nine of ten, but about one magnetic run in fifty ended in another state."}, "notes": ["The moments are spins alone, and a site's is that within a sphere whose radius is about 0.4 of its atom's shortest bond.", "r²SCAN can choose the wrong magnetic order in a metal."], "caution": "Some of these results are doubtful; see the notes after them.", "structure": {"cell": {"a": 4.186, "c": 10.102}, "sites": [["Gd", "2a", 0, 0, 0], ["Ru", "2c", 0, 0.5, 0.25], ["Rh", "2d", 0, 0.5, 0.75], ["Ge", "4e", 0, 0, 0.3725]], "relaxed_in": "r²SCAN", "starting_structure": "a calculated one from the Open Quantum Materials Database"}, "values": {"magnetic_order": "ferromagnetic", "kind_of_order_is_decided_in_this_method": true, "net_moment_μB_per_formula_unit": 7.23, "magnetisation_T": 0.95, "site_moments_μB": {"Gd": 7.11}, "spin_polarisation_at_fermi_level_percent": -5, "list_of_orders": [{"order": "parallel spins", "energy_meV_per_magnetic_atom": 0}, {"order": "spins opposed in all of the Gd–Gd pairs at 4.19 Å and half at 5.85 Å", "energy_meV_per_magnetic_atom": 1.9}, {"order": "spins opposed in half of the Gd–Gd pairs at 4.19 Å and half at 5.85 Å", "energy_meV_per_magnetic_atom": 2.5}, {"order": "spins opposed in none of the Gd–Gd pairs at 4.19 Å and all at 5.85 Å", "energy_meV_per_magnetic_atom": 7.6}]}, "ground_state": {"method": "r²SCAN", "program": "dft", "energy_above_hull_meV_per_atom": 0}, "notes_on_the_results": {"notes": ["By their coarse meshes of k-points, the list's energies can be several meV off.", "The polarisation is averaged over about 0.1 eV, and is negative since it favours the minority spin.", "This is the lowest state found from four collinear starts. The list's distances and energies, per Gd, are from rougher runs with fewer k-points, on the structure relaxed from parallel spins. With the two compared states relaxed and with the full k-points, the best other state lies 4.2 meV per Gd higher."]}}